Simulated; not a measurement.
{"formula": "Ba2CuAu3Sn4", "space_group": "P-4m2", "property": "Mössbauer parameters", "of": {"nucleus": "197Au"}, "method": {"name": "r²SCAN", "program": "dft", "known_error": "Those of linear gold(I) were 11 to 38% too small, and those of square-planar gold(III) up to 1.9 mm/s off, most of all where the measured one is near zero."}, "notes": ["Spin–orbit coupling is left out, which can move the gradients at and beside Au and Sn. In our tests it moved some heavy elements' by next to nothing, and Bi's in Bi₂Se₃ by over half.", "The line was fitted to shifts from −1.47 to +2.45 mm/s, so one outside that range may be further off."], "caution": "Some of these results are doubtful; see the notes after them.", "structure": {"cell": {"a": 4.772, "c": 11.287}, "sites": [["Ba", "2g", 0, 0.5, 0.2407], ["Cu", "1a", 0, 0, 0], ["Au", "1b", 0.5, 0.5, 0], ["Au", "2g", 0, 0.5, 0.6354], ["Sn", "1c", 0.5, 0.5, 0.5], ["Sn", "1d", 0, 0, 0.5], ["Sn", "2g", 0, 0.5, 0.8811]], "relaxed_in": "r²SCAN", "starting_structure": "a calculated one from the Alexandria database"}, "values": {"sites": {"Au1": {"isomer_shift_mm_per_s": null, "quadrupole_splitting_mm_per_s": -0.25, "Vzz_1e21_V_per_m2": -2.37, "asymmetry": 0, "Vzz_axis": "along c"}, "Au2": {"isomer_shift_mm_per_s": null, "quadrupole_splitting_mm_per_s": -0.44, "Vzz_1e21_V_per_m2": -4.11, "asymmetry": 0.2, "Vzz_axis": "along c (towards a neighbouring Sn)"}}}, "ground_state": {"method": "r²SCAN", "program": "dft", "energy_above_hull_meV_per_atom": 23, "magnetic_order": "none"}, "notes_on_the_results": {"notes": ["The parameters are for atoms at rest. Velocities are for the γ ray of 77.3 keV. The splitting has the sign of eQVzz, for the ground level's tabulated quadrupole moment Q of +547 mb (Stone, IAEA, INDC(NDS)-0833, 2021). A site's number counts its element's sites in the structure's order.", "At Au1 the isomer shift comes out as +3.01 mm/s.", "At Au1, a coarser mesh of k-points changes the quadrupole splitting by 0.02 mm/s.", "At Au2 the isomer shift comes out as +3.49 mm/s.", "At Au2, a coarser mesh of k-points changes the quadrupole splitting by 0.07 mm/s.", "By Löwdin's projections in the DFT code, Au1's d orbitals hold 9.64 electrons, and dxy + dx²−y² − (dxz + dyz)/2 − dz² is 0.00, with z along the axis of Vzz; Au2's d orbitals hold 9.62 electrons, and dxy + dx²−y² − (dxz + dyz)/2 − dz² is −0.01, with z along the axis of Vzz. These counts move charge from anions to cations, so they compare only between sites with like neighbours, and to about 0.03 electron. A positive imbalance makes Vzz more positive, but uneven p orbitals, which aren't counted, often outweigh it.", "The isomer shift is against a source in Pt, from the density at the nucleus by a straight line that is fitted to the measured shifts of 12 sites. It misses those by nearly a fifth of their range, so the shift isn't given as a value."]}, "run_times": {"this_property": ["r²SCAN single point with electric field gradients (10 atoms, 1,440 k-points): 3.6 min on 4 vCPUs (Intel Xeon).", "r²SCAN single point with electric field gradients on a coarser k-mesh as a check (10 atoms, 726 k-points): 39 s on 4 vCPUs (Intel Xeon).", "r²SCAN single point (10 atoms, 384 k-points): 65 s on 4 vCPUs (AMD EPYC).", "Together these used 21 vCPU-minutes."]}}